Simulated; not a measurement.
{"step": "CH3* → CH2* + H*", "face": "δ-Ni₂Si(100)", "about": "Part of a network of reactions for the thermal atomic layer deposition of Ni2Si on itself. The slab was cut from the crystal at rev-vdW-DF2's lattice (a = 5.016, b = 3.715, c = 7.040 Å), and is 6.9 Å thick, with its lowest 44% of atoms held and Ni outermost. In rev-vdW-DF2 it had the lowest surface energy, by only 1 to 3%, of 57 endings of 9 low-index faces that aren't polar, each in its smallest cell, at chemical potentials midway between those of the film's equilibria with its two neighbouring solids. In rev-vdW-DF2's tests of this slab with Cl, CO and an adatom, a finer k-mesh than the energies' moved an energy of adsorption by up to 0.007 eV (0.5%), a wider cell (where the site was the same) by 0.009 eV (0.7%), and more held layers by 0.07 eV (5.0%), where the percentages are of those energies' mean size. The film is taken to be this form of the crystal, though it may grow in another, or be amorphous.", "method": "Plane-wave PAW DFT in our DFT code. rev-vdW-DF2 made the structures and vibrations, from starts that learned potentials proposed, and r²SCAN+rVV10, optB88-vdW and RPBE are single points on those structures. optB88-vdW is close kin to rev-vdW-DF2, so their agreement shows little, and RPBE has no dispersion, so it binds large fragments too weakly. A star marks what is adsorbed. Each fragment is alone in its cell on a clean face, where a film that grows is crowded and rough. Energies are electronic, with no zero-point energy unless they say so. The slab is Ni48Si24, with its lowest 32 atoms held, in a cell of 1.05 nm² by 22.5 Å, with a dipole correction. Its k-mesh is 2×2 shifted for structures and 3×3 for energies, which are extrapolated from a Gaussian smearing of 0.2 eV. Each energy had a search for lower electronic states. rev-vdW-DF2's also tested for a magnet, and the other methods have spin only where it found one. Wavenumbers are with the slab held still, so by the reduced mass the stretch of a bond to one of its atoms is too low, by up to about half where that atom is much the lighter. Reactants and products are each at their lowest found, and apart, from runs that aren't among those timed here. Atoms count as bonded within 1.22 times the sum of their covalent radii plus 0.1 Å, and hollows of different stacking aren't told apart.", "search": "The learned potential PET-MAD began 18 scans and 40 guesses with the bonds half made, and refined the lowest, which it also tried at 24 other places. Another learned potential climbed from 32 copies of the lowest tops. DFT tried 3 of the lowest paths, and a lower one may exist. Moves between sites and conformers are taken to be faster than the step. One calculator jumped between all these structures, which is the likely cause of any warning on its trajectory's energy.", "known_errors": ["Against 15 barriers of small molecules on Ru, Rh, Ir and NiAl, derived from measurements (three are those of functionals that match molecular beams, one of them RPBE), the mean absolute error was 0.41 eV (46% of the mean size) in rev-vdW-DF2, 0.50 (55%) in r²SCAN+rVV10, 0.35 (39%) in optB88-vdW and 0.16 (18%) in RPBE. On average rev-vdW-DF2 put the 7 from the gas 0.56 eV (77%) too low, the 5 splittings on the surface 0.29 eV (31%) too low and the 3 recombinations 0.28 eV (22%) too high. In rev-vdW-DF2, 29 differences between them of over 0.2 eV (0.87 on average) were 58% off, and 86% had the right sign. So rev-vdW-DF2 missed our pass mark (0.2 eV and 25%, with differences under 50% off and 85% right in sign). RPBE met it. Trends between faces are barely tested. No measured case had a halogen, a precursor or a large ligand, or was on Mo or a silicide.", "A random 162 steps were searched again on PET-MAD alone, about three times as hard and from another seed. In rev-vdW-DF2 its top was over 0.1 eV lower (about 14% of a typical barrier) in 24, and that much higher in 11. Only 10 of the lower ones were converged saddles that lead to the products, and those were at most 0.5 eV lower.", "As a test of the program alone, VASP made r²SCAN+rVV10 single points on the same structures for 1099 steps of smaller fragments without spin. Its barriers differed from our DFT code's by a mean 0.004 eV (0.6% of their mean size), and by at most 0.03."], "outcome": "The top is a saddle that was converged on DFT's forces, with a negative curvature along its mode. DFT relaxations from its two sides gave the structures before and after it. Those could stop at 0.05 eV/Å, so either may be a shelf and no true minimum.", "top_above_the_reactants_eV": {"rev-vdW-DF2": 0.73, "r²SCAN+rVV10": 0.77, "optB88-vdW": 0.74, "RPBE": 0.78, "range": "0.05 eV, 7% of their mean size (0.04 eV without RPBE)"}, "reaction_energy_eV": {"rev-vdW-DF2": 0.46, "r²SCAN+rVV10": 0.48, "optB88-vdW": 0.49, "RPBE": 0.47, "range": "0.03 eV, 6% of their mean size (0.03 eV without RPBE)", "signs": "agree"}, "rates": {"about": "By transition-state theory, at kT/h over the highest in free energy of the top and the two sides, with no tunnelling, diffusion or count of equivalent paths. Where two fragments meet, a constant is per site, and is to be multiplied by both coverages. The adsorbate's atoms vibrate harmonically on a rigid slab, with imaginary modes and those under 50 cm⁻¹ raised to that, which understates the entropy of what is loosely bound.", "°C": [200, 300, 400], "forward": {"rev-vdW-DF2_zero_point_change_to_the_top_eV": -0.13, "rev-vdW-DF2_prefactor_over_the_top_at_300_°C_per_s": "8.3e+12", "log10_rate_constant_per_s": {"rev-vdW-DF2": [6.5, 7.7, 8.5], "r²SCAN+rVV10": [6.1, 7.3, 8.2], "optB88-vdW": [6.4, 7.6, 8.5], "RPBE": [6.0, 7.2, 8.1], "range": [0.5, 0.5, 0.4], "range_without_RPBE": [0.4, 0.4, 0.3]}}, "backward": {"rev-vdW-DF2_zero_point_change_to_the_top_eV": -0.01, "rev-vdW-DF2_prefactor_over_the_top_at_300_°C_per_s": "1.1e+13", "log10_rate_constant_per_s": {"rev-vdW-DF2": [10.2, 10.8, 11.1], "r²SCAN+rVV10": [10.0, 10.6, 11.0], "optB88-vdW": [10.4, 10.9, 11.3], "RPBE": [9.8, 10.4, 10.8], "range": [0.6, 0.5, 0.5], "range_without_RPBE": [0.4, 0.3, 0.3]}}}, "in_rev-vdW-DF2": {"apart": {"CH3*": "C to 1 Ni and 1 Si; H to 1 Ni", "CH2*": "C to 1 Ni and 1 Si", "H*": "H to 2 Ni"}, "along_the_path": {"before": {"eV_against_the_top_on_the_structures_mesh": -0.72, "parting_C1–H3_Å": 1.15, "bonded": "C to 1 Ni and 1 Si; H to 1 Ni"}, "top": {"eV_against_the_top_on_the_structures_mesh": 0.0, "parting_C1–H3_Å": 2.14, "bonded": "C to 1 Ni and 1 Si; H to 1 Ni"}, "after": {"eV_against_the_top_on_the_structures_mesh": -0.2, "parting_C1–H3_Å": 3.23, "bonded": "C to 1 Ni and 1 Si; H to 2 Ni"}}, "at_the_top": {"bonds_to_the_slab_Å": {"C1–Si(s)": [1.86], "C1–Ni(s)": [2.0], "H3–Ni(s)": [1.47]}, "own_bonds_Å": {"C1–H2": 1.1, "C1–H4": 1.1}, "bader_charge_e": -0.86, "bader_charges_e": {"C1": -0.85, "H2": 0.04, "H3": -0.1, "H4": 0.04}, "work_function_eV": {"clean": 4.95, "with_it": 4.93}, "d_band_centre_of_the_bonded_atoms_when_clean_eV": -1.33, "largest_move_of_a_slab_atom_Å": 0.15, "wavenumbers_cm-1": "44 159 244 358 585 664 734 844 1331 1932 2992 3070", "structure_Å": "C1 0.00 0.00 1.18; H2 -0.76 0.52 1.77; H3 1.45 1.53 1.52; H4 0.56 -0.73 1.77; Si(s) -0.46 -0.49 -0.56; Ni(s) 1.16 1.22 0.11"}}, "doubts": ["Some of these results are doubtful; see the notes after them."], "notes_on_the_results": {"doubts": ["On a rigid slab the saddle has no imaginary mode, so its lowest one is left out of the rates."]}, "run_times": ["a search for a fragment's poses with the learned potential PET-MAD (76 atoms): 157 s on 16 vCPUs (AMD EPYC).", "a search for a step's saddles with the learned potential PET-MAD (76 atoms): 580 s on 16 vCPUs (AMD EPYC).", "rev-vdW-DF2 search for a saddle and its ends in our DFT code, with the learned potential PET-MAD choosing the steps, 2 runs (76 atoms): 253 to 379 s each on 16 vCPUs (AMD EPYC).", "rev-vdW-DF2 relaxation of a slab in our DFT code (72 atoms): 23 s on 16 vCPUs (AMD EPYC).", "rev-vdW-DF2 single point on a slab in our DFT code, with a search for lower electronic states, 3 runs (72 to 76 atoms): 21 to 200 s each on 16 vCPUs (AMD EPYC).", "r²SCAN+rVV10 single point on a slab in our DFT code, with a search for lower electronic states, 2 runs (72 to 76 atoms): 89 to 115 s each on 16 vCPUs (AMD EPYC).", "optB88-vdW single point on a slab in our DFT code, with a search for lower electronic states, 2 runs (72 to 76 atoms): 32 to 49 s each on 16 vCPUs (AMD EPYC).", "RPBE single point on a slab in our DFT code, with a search for lower electronic states, 2 runs (72 to 76 atoms): 26 to 30 s each on 16 vCPUs (AMD EPYC).", "searches for saddles and their ends with a learned potential, and not DFT (76 atoms): 11 s on one shared H100.", "rev-vdW-DF2 force constants of an adsorbate by finite differences in our DFT code (76 atoms): 257 s on 16 vCPUs (AMD EPYC)."]}